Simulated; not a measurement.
{"material": "amorphous SiO₂/largely crystalline HfO₂ with an oxide layer of 75% Ac and 25% Mg", "family": "dipole layers between amorphous silica and largely crystalline hafnia", "design": {"dopant": "Mg", "codopant": "Ac", "share": 75}, "added_cations_1e14_per_cm2": {"Ac": 5.44, "Mg": 1.81}, "method": "Learned potentials made this structure. NEP89 quenched the two films, and PET-MAD relaxed them, and then, with every mass set to 25 u, melted the middle of the stack at 5000 K, held it at 3200 K for 4.5 ps, cooled it to 1400 K in 9 ps and then to 100 K, and relaxed it. r²SCAN at 500 eV (PAW, Γ point, dipole correction) then relaxed it for up to 12 steps, towards 0.12 eV/Å. Atoms tagged 0 stayed where the potentials put them, and those tagged 2 moved as one body. The undoped stacks' and crystalline oxides' values were calculated beforehand in the DFT code, with the same PAW files. A threshold shift is the vacuum step of a blank, which is the same stack with a layer of HfO₂, less this stack's.", "check_against_measurements": "This method missed its check: for six elements, differences between mean shifts were 0.32 V off, where 0.25 was allowed and predicting no change gives 0.44. That supports a large change's direction, and not its size. The other quantities are unchecked. No measured shift was compared for Ac.", "limits": "There is no silicon channel, gate metal or fixed charge, and the layer was put at the interface by hand. The potentials have no explicit long-range electrostatics. PET-MAD's energies favour large dipoles more than r²SCAN's do, so it probably exaggerates differences between layers. The slab's free faces can set its gap. The melt's height is fixed by an assumed volume for each oxide, which the added thickness mostly repeats.", "note": "This is one small glass. Its step scatters from glass to glass by 0.6 to 1.2 V, depending on the layer, so only the mean of many is a prediction. A state's shares are as the DFT code divides it among the atoms, and another division would give other shares.", "zero_of_the_shifts": "The blank only adds HfO₂ to HfO₂, which should shift nothing, yet its vacuum step lies 0.26 ± 0.05 V from that of the stack with no layer, for an unknown cause. So the zero of these shifts is unsure by about that much, and those from the blank were mostly more negative than the measured ones.", "threshold_shift_of_all_cells_V": {"mean": -0.437, "standard_error": 0.076, "cells": 127, "mean_from_the_stack_with_no_layer": -0.168}, "r2SCAN": {"vacuum_step_hafnia_less_silica_eV": -1.872, "slab_gap_eV": 3.562, "highest_filled_state_shares": {"O": 0.92, "Si": 0.03, "Hf": 0.02, "Ac": 0.03, "Mg": 0.0}, "lowest_empty_state_shares": {"O": 0.39, "Si": 0.0, "Hf": 0.61, "Ac": 0.0, "Mg": 0.0}, "threshold_shift_V": 0.583, "largest_force_left_eV_per_angstrom": 0.084, "dopants": {"Ac": {"effective_coordination_number": 5.57, "oxygen_bond_angstrom": 2.522, "share_of_its_oxygens_on_Si": 0.48, "share_of_its_oxygens_on_Hf": 0.52}, "Mg": {"effective_coordination_number": 4.73, "oxygen_bond_angstrom": 2.035, "share_of_its_oxygens_on_Si": 0.0, "share_of_its_oxygens_on_Hf": 0.91}}, "Si_O_Si_bridges": 43, "oxygens_on_one_Si": 10, "O_O_bonds": 0}, "structure_from_the_learned_potentials": {"cell_angstrom": [10.5, 10.5, 29.0], "elements": "O O O Si O Si Si Si Si O O O Si O O Si O O Si O Si O O Si O Si O Si O Si O O O O O Si O O Si O Si O O O O O O Si O O O O O O O Si O Si Si Si Si O Si O O O O O Si O O O O Hf O Hf Hf O O O O O O O O O Hf Hf O O O Hf O Hf O O O O Hf O Hf O O O Hf O Hf Hf O O O O Hf Hf Hf O Hf Hf O Hf O O O Hf Hf Hf O O O Hf O Hf O O O O O O O O Hf O O O O Ac Ac O Mg Ac O O O O Ac O O Ac O Mg Ac O O", "tags": "1010011110010111110000110000100011111101010100100001000111101011010101002212212212222111212111222221221121112122122111121111221212211121211112221111111111111111111", "positions_angstrom": [[2.698, 5.187, 10.169], [8.64, 5.703, 7.423], [1.921, 9.736, 9.091], [5.654, 4.928, 6.613], [6.681, 10.021, 8.722], [5.388, 0.477, 8.71], [0.512, 2.503, 10.559], [3.306, 4.814, 11.646], [1.561, 4.773, 9.111], [6.353, 4.644, 8.059], [8.553, 8.902, 7.304], [1.022, 2.297, 12.102], [1.719, 0.686, 8.404], [9.566, 1.837, 10.482], [5.789, 8.255, 11.573], [9.382, 0.291, 10.987], [3.898, 3.279, 11.618], [8.141, 0.275, 11.94], [2.967, 1.622, 5.834], [2.766, 3.223, 5.524], [8.082, 9.222, 8.802], [2.188, 3.916, 7.892], [7.749, 7.908, 9.703], [1.498, 0.762, 12.46], [8.873, 7.211, 5.276], [7.969, 4.474, 8.27], [9.904, 9.843, 5.264], [2.728, 4.519, 6.477], [8.652, 3.658, 14.914], [0.227, 0.651, 5.804], [0.451, 7.987, 6.645], [4.494, 1.259, 5.341], [7.558, 3.913, 12.566], [9.286, 9.915, 9.628], [8.252, 4.293, 9.841], [3.178, 8.738, 8.886], [1.562, 1.714, 9.619], [4.952, 1.229, 10.109], [8.563, 2.838, 5.882], [3.063, 0.7, 11.931], [8.208, 5.837, 5.852], [0.354, 10.309, 11.699], [2.876, 1.287, 7.429], [5.361, 1.331, 12.843], [8.455, 3.114, 7.495], [5.592, 3.574, 5.748], [2.222, 5.238, 12.781], [9.53, 8.482, 6.091], [0.432, 0.506, 7.42], [6.58, 5.996, 5.805], [1.726, 0.815, 5.142], [3.474, 8.012, 10.315], [4.114, 5.325, 6.738], [0.811, 6.047, 8.431], [7.326, 1.817, 5.466], [7.241, 7.595, 11.209], [3.489, 8.128, 12.978], [4.393, 1.687, 11.604], [4.3, 7.603, 11.674], [1.43, 6.865, 7.179], [7.434, 4.431, 14.153], [1.761, 5.754, 6.028], [8.157, 4.88, 11.36], [0.463, 3.99, 9.981], [8.563, 4.352, 5.196], [4.451, 5.978, 11.828], [5.712, 1.647, 7.58], [4.332, 9.751, 8.382], [5.797, 2.002, 6.009], [8.348, 7.962, 12.346], [2.737, 7.598, 7.81], [9.898, 2.016, 5.5], [8.245, 3.112, 22.044], [9.719, 10.11, 23.429], [1.72, 1.37, 20.144], [9.72, 3.111, 23.429], [1.881, 8.36, 22.326], [3.042, 8.572, 16.036], [0.514, 4.859, 23.796], [2.994, 6.61, 22.041], [9.65, 1.1, 19.497], [5.715, 6.612, 21.847], [8.573, 1.362, 23.857], [3.322, 4.861, 23.855], [8.243, 6.614, 22.045], [9.129, 9.666, 14.285], [5.588, 3.307, 19.758], [5.308, 3.033, 16.468], [0.514, 8.361, 23.799], [6.368, 9.3, 14.55], [5.714, 10.111, 21.848], [5.836, 9.984, 19.659], [1.295, 4.806, 20.023], [7.894, 8.154, 14.383], [0.468, 3.11, 21.841], [5.763, 1.36, 23.804], [2.997, 3.111, 22.04], [8.574, 8.363, 23.858], [4.468, 3.11, 23.431], [9.874, 8.566, 19.212], [7.132, 1.362, 22.333], [3.321, 1.362, 23.854], [7.664, 6.028, 14.422], [9.52, 6.178, 18.502], [7.133, 4.862, 22.331], [4.217, 4.827, 16.664], [5.599, 6.622, 19.742], [0.523, 10.147, 19.748], [0.465, 10.11, 21.842], [6.648, 3.45, 18.026], [0.466, 6.611, 21.842], [8.575, 4.863, 23.856], [8.178, 8.05, 18.263], [7.13, 8.362, 22.334], [1.884, 4.859, 22.326], [1.599, 10.174, 17.986], [2.762, 4.729, 18.058], [2.87, 1.333, 17.984], [6.902, 4.834, 20.267], [4.465, 10.11, 23.432], [7.02, 8.27, 20.213], [4.31, 5.096, 19.578], [1.711, 8.444, 20.237], [0.62, 6.765, 19.642], [1.882, 1.361, 22.325], [9.719, 6.611, 23.428], [9.243, 3.35, 18.427], [5.763, 4.86, 23.801], [1.568, 2.98, 18.076], [4.466, 6.609, 23.431], [5.718, 3.11, 21.847], [8.164, 1.495, 17.853], [0.544, 7.128, 14.479], [9.41, 0.843, 16.581], [3.321, 8.361, 23.853], [4.633, 8.235, 19.21], [0.514, 1.362, 23.796], [6.566, 1.448, 20.052], [8.76, 7.899, 16.333], [7.352, 9.977, 18.272], [0.293, 2.907, 19.633], [2.993, 10.111, 22.042], [8.242, 10.112, 22.045], [5.762, 8.361, 23.806], [4.227, 0.161, 18.75], [4.112, 10.165, 14.434], [9.914, 5.448, 15.975], [4.112, 2.886, 18.46], [8.002, 4.856, 18.65], [0.395, 9.548, 15.769], [9.568, 5.457, 11.856], [1.642, 5.048, 16.323], [3.757, 1.619, 16.193], [7.017, 6.013, 11.239], [0.453, 7.186, 12.17], [1.583, 0.281, 13.992], [6.691, 1.537, 16.349], [3.086, 6.328, 14.934], [6.882, 6.511, 18.189], [3.021, 8.57, 18.125], [7.738, 1.184, 14.045], [2.097, 6.716, 18.3], [6.034, 3.845, 14.756]]}, "structure_after_r2SCAN": {"cell_angstrom": [10.5, 10.5, 29.0], "elements": "O O O Si O Si Si Si Si O O O Si O O Si O O Si O Si O O Si O Si O Si O Si O O O O O Si O O Si O Si O O O O O O Si O O O O O O O Si O Si Si Si Si O Si O O O O O Si O O O O Hf O Hf Hf O O O O O O O O O Hf Hf O O O Hf O Hf O O O O Hf O Hf O O O Hf O Hf Hf O O O O Hf Hf Hf O Hf Hf O Hf O O O Hf Hf Hf O O O Hf O Hf O O O O O O O O Hf O O O O Ac Ac O Mg Ac O O O O Ac O O Ac O Mg Ac O O", "tags": "1010011110010111110000110000100011111101010100100001000111101011010101002212212212222111212111222221221121112122122111121111221212211121211112221111111111111111111", "positions_angstrom": [[2.735, 5.258, 10.094], [8.64, 5.703, 7.423], [1.965, 9.747, 9.09], [5.654, 4.928, 6.613], [6.681, 10.021, 8.722], [5.385, 0.462, 8.677], [0.482, 2.525, 10.525], [3.323, 4.821, 11.563], [1.578, 4.782, 9.098], [6.353, 4.644, 8.059], [8.553, 8.902, 7.304], [0.961, 2.33, 12.076], [1.719, 0.686, 8.404], [9.551, 1.842, 10.391], [5.845, 8.209, 11.518], [9.36, 0.298, 10.91], [3.877, 3.286, 11.483], [8.049, 0.253, 11.752], [2.967, 1.622, 5.834], [2.766, 3.223, 5.524], [8.082, 9.222, 8.802], [2.188, 3.916, 7.892], [7.728, 7.848, 9.575], [1.457, 0.795, 12.391], [8.873, 7.211, 5.276], [7.969, 4.474, 8.27], [9.904, 9.843, 5.264], [2.728, 4.519, 6.477], [8.287, 3.683, 14.884], [0.227, 0.651, 5.804], [0.451, 7.987, 6.645], [4.494, 1.259, 5.341], [7.388, 3.838, 12.465], [9.327, 9.873, 9.578], [8.29, 4.242, 9.814], [3.218, 8.749, 8.841], [1.544, 1.739, 9.592], [4.906, 1.201, 10.051], [8.563, 2.838, 5.882], [3.003, 0.728, 11.828], [8.208, 5.837, 5.852], [0.332, 10.35, 11.62], [2.876, 1.287, 7.429], [5.29, 1.363, 12.764], [8.455, 3.114, 7.495], [5.592, 3.574, 5.748], [2.194, 5.205, 12.652], [9.53, 8.482, 6.091], [0.432, 0.506, 7.42], [6.58, 5.996, 5.805], [1.726, 0.815, 5.142], [3.56, 8.011, 10.238], [4.114, 5.325, 6.738], [0.811, 6.047, 8.431], [7.326, 1.817, 5.466], [7.26, 7.526, 11.083], [3.506, 8.151, 12.87], [4.341, 1.696, 11.518], [4.341, 7.594, 11.609], [1.43, 6.865, 7.179], [7.162, 4.466, 14.002], [1.761, 5.754, 6.028], [8.112, 4.796, 11.336], [0.487, 4.029, 9.99], [8.563, 4.352, 5.196], [4.473, 5.968, 11.799], [5.712, 1.647, 7.58], [4.352, 9.742, 8.272], [5.797, 2.002, 6.009], [8.424, 7.894, 12.14], [2.737, 7.598, 7.81], [9.898, 2.016, 5.5], [8.062, 3.142, 21.716], [9.535, 10.141, 23.1], [1.531, 1.383, 19.858], [9.537, 3.141, 23.101], [1.698, 8.391, 21.997], [2.922, 8.602, 15.861], [0.331, 4.889, 23.468], [2.811, 6.641, 21.713], [9.459, 1.109, 19.178], [5.532, 6.643, 21.519], [8.39, 1.392, 23.529], [3.139, 4.891, 23.527], [8.06, 6.644, 21.717], [9.066, 9.66, 14.033], [5.414, 3.354, 19.447], [5.084, 3.09, 16.196], [0.33, 8.392, 23.471], [6.324, 9.32, 14.383], [5.531, 10.141, 21.52], [5.69, 10.014, 19.318], [1.105, 4.821, 19.715], [7.818, 8.18, 14.131], [0.285, 3.14, 21.513], [5.579, 1.391, 23.476], [2.813, 3.141, 21.712], [8.391, 8.393, 23.529], [4.285, 3.14, 23.103], [9.733, 8.588, 18.837], [6.948, 1.392, 22.004], [3.138, 1.392, 23.526], [7.446, 6.06, 14.181], [9.328, 6.197, 18.204], [6.95, 4.892, 22.003], [4.088, 4.897, 16.549], [5.434, 6.643, 19.411], [0.335, 10.176, 19.425], [0.282, 10.14, 21.514], [6.448, 3.488, 17.732], [0.283, 6.642, 21.514], [8.392, 4.894, 23.528], [8.022, 8.052, 17.923], [6.946, 8.393, 22.006], [1.7, 4.89, 21.997], [1.434, 10.213, 17.716], [2.553, 4.73, 17.824], [2.693, 1.36, 17.684], [6.759, 4.88, 19.95], [4.282, 10.141, 23.104], [6.871, 8.283, 19.894], [4.156, 5.11, 19.368], [1.526, 8.48, 19.936], [0.44, 6.797, 19.316], [1.699, 1.392, 21.997], [9.536, 6.642, 23.1], [9.032, 3.37, 18.142], [5.58, 4.891, 23.473], [1.353, 2.958, 17.789], [4.283, 6.64, 23.103], [5.534, 3.14, 21.519], [7.954, 1.538, 17.534], [0.526, 7.147, 14.26], [9.176, 0.927, 16.248], [3.138, 8.391, 23.525], [4.464, 8.272, 18.967], [0.33, 1.392, 23.468], [6.405, 1.468, 19.756], [8.658, 7.883, 16.041], [7.194, 9.984, 17.947], [0.081, 2.916, 19.311], [2.81, 10.142, 21.713], [8.059, 10.142, 21.716], [5.578, 8.391, 23.478], [4.096, 0.184, 18.396], [4.074, 10.21, 14.314], [9.802, 5.443, 15.63], [3.893, 2.896, 18.246], [7.805, 4.888, 18.289], [0.309, 9.472, 15.531], [9.508, 5.287, 11.94], [1.52, 5.025, 16.122], [3.535, 1.727, 15.917], [7.011, 5.953, 11.112], [0.447, 7.072, 11.93], [1.551, 0.329, 13.915], [6.417, 1.551, 16.1], [3.054, 6.359, 14.761], [6.682, 6.544, 17.838], [2.867, 8.608, 17.881], [7.667, 1.2, 13.894], [1.942, 6.744, 18.047], [5.689, 3.986, 14.504]]}, "run_times": ["melt and quench of 2 cells with the learned potential PET-MAD, 64 runs (163 atoms): 2,132 to 4,833 s each on 4 vCPUs (AMD EPYC, Intel Xeon).", "r²SCAN relaxation, 127 runs (163 atoms): 269 to 2,180 s each on 16 vCPUs (AMD EPYC, Intel Xeon).", "HSE06 single point, 4 runs (163 atoms): 701 to 1,604 s each on 16 vCPUs (AMD EPYC, Intel Xeon)."]}